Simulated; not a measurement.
{"formula": "ScZr2Ir4Zn", "space_group": "R-3m", "property": "plasma frequency and Fermi velocity", "method": {"name": "r²SCAN", "program": "The DFT code and BoltzTraP2 26.3.1", "known_error": "In our tests on 28 metals, its plasma frequencies missed the measured ones by 13% in the median and were mostly too high, most of all in the magnets Fe and FeSn, at 1.7 and 2.6 times the measured."}, "notes": ["BoltzTraP2 interpolated the bands from 396 irreducible k-points. The sums over the Fermi surface are at 300 K, without spin–orbit coupling. The plasma frequency is Drude's, unscreened. All electrons are taken to have one mean free path λ, which isn't calculated. Correlations that make electrons heavier are left out.", "These are the figures of the magnetic order that is given, and can change much with that order."], "caution": "The crystal's structure or ground state is in some doubt; see the notes after the results.", "values": {"plasma_frequency_eV": 4.03, "rms_fermi_velocity_1e5_m_per_s": 5.0, "resistivity_times_mean_free_path_1e-16_ohm_m2": 16.2, "lowest_plasma_frequency_eV": 4.02, "highest_plasma_frequency_eV": 4.03, "resistivity_times_mean_free_path_along_best_axis_1e-16_ohm_m2": 16.0, "resistivity_times_mean_free_path_along_worst_axis_1e-16_ohm_m2": 16.4, "spin_polarisation_of_current_percent": 83}, "structure": {"cell": {"a": 4.536, "c": 22.272}, "sites": [["Sc", "3a", 0, 0, 0], ["Zr", "6c", 0, 0, 0.2456], ["Ir", "6c", 0, 0, 0.123], ["Ir", "6c", 0, 0, 0.3739], ["Zn", "3b", 0, 0, 0.5]], "relaxed_in": "r²SCAN", "starting_structure": "a calculated one from the Alexandria database"}, "ground_state": {"method": "r²SCAN", "program": "dft", "energy_above_hull_meV_per_atom": 49, "magnetic_order": "ferromagnetic"}, "notes_on_the_results": {"notes": ["The plasma frequency is 4.03 eV in the ab plane and 4.02 along c, with a root mean square of 4.03.", "The resistivity times λ is 16.4 × 10⁻¹⁶ Ω m² in the ab plane and 16.0 along c, with a harmonic mean of 16.2.", "The mean plasma frequency is 3.85 eV for the majority spin and 1.19 eV for the minority spin, which add in squares. In these sums the two spins have 0.34 and 0.07 states per eV and atom, with root-mean-square velocities of 5.25 and 3.55 × 10⁵ m/s. With one relaxation time, the current's spin polarisation is 83%, in favour of the majority spin.", "The remaining notes are on the crystal's structure and ground state.", "DFT often gives a metal weak moments that the real one lacks, so this one's may not be real.", "Spin–orbit coupling takes the ground state's density of states at the Fermi level from 0.44 to 0.54 per eV per atom."]}, "run_times": {"this_property": ["r²SCAN single point with band energies, 5 runs (8 atoms, 864 k-points, spin-polarised): from 15 s (bands at 58 k-points) to 25 s (bands at 396 k-points) on 16 vCPUs (AMD EPYC), summing to 1.8 min.", "BoltzTraP2, band interpolation and Boltzmann transport, 3 runs (8 atoms, 11 bands): from 8 s (58 irreducible k-points) to 10 s (396 irreducible k-points) on 4 vCPUs (AMD EPYC), summing to 28 s.", "Together these used 31 vCPU-minutes."]}}